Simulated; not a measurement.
{"formula": "CaBi4Ti4O15", "space_group": "Cmc2_1", "property": "refractive index and optical absorption", "method": {"name": "r²SCAN by independent particles, moved to HSE06's gap, without excitons, local fields, phonons or spin–orbit coupling", "program": "dft", "known_error": "In our tests on 54 crystals with direct gaps over 1.2 eV, it missed the refractive index measured below the gap by 3% on average, while Abbe numbers were about a quarter too high, and absorption near the edge was often only half the measured."}, "notes": ["If p, d or f levels of Bi form a band edge, spin–orbit coupling mixes them, which can brighten a weak or forbidden transition, though not one that parity forbids, and can shrink the spread between polarisations.", "The onsets share the error of HSE06's gap. In our tests on 25 oxides of early transition metals to which it gave 2 to 4 eV, HSE06 missed the measured gap, mostly an edge of absorption, by 0.4 eV on average, and was usually too wide.", "Coordinates of k are in the reciprocal axes of the conventional cell.", "The remaining notes are on the crystal's structure and ground state.", "With spin–orbit coupling a gap in r²SCAN is usually too narrow, so it needn't be nearer the real one than the gap without."], "caution": "Some of these results are doubtful; see the notes after them.", "values": {"refractive_index_at_long_wavelengths": 2.33, "electronic_permittivity": 5.45, "refractive_index_at_589_nm": 2.42, "refractive_index_at_589_nm_by_polarisation": {"along a": 2.41, "along b": 2.45, "along c": 2.39}, "birefringence_at_long_wavelengths": 0.057, "birefringence_at_589_nm": 0.067, "abbe_number": 23, "onset_of_direct_absorption_at_1_per_μm_eV": 4.19, "onset_above_band_gap_eV": 0.24, "onset_of_direct_absorption_at_10_per_μm_eV": 4.45, "direct_absorption_at_589_nm_per_μm": 0, "efficiency_of_an_ideal_solar_cell_0.5_μm_thick_by_direct_absorption_percent": 0.0}, "structure": {"cell": {"a": 40.844, "b": 5.415, "c": 5.464}, "sites": [["Ca", "4a", 0, 0.2398, -0.0003], ["Bi", "8b", 0.1012, 0.2452, 0.0219], ["Bi", "8b", 0.2188, 0.2723, 0.0447], ["Ti", "8b", 0.046, 0.2549, 0.4756], ["Ti", "8b", 0.1511, 0.2508, 0.4742], ["O", "4a", 0, 0.3292, 0.4262], ["O", "8b", 0.0385, 0.0395, 0.7285], ["O", "8b", 0.0528, 0.4534, 0.1484], ["O", "8b", 0.0934, 0.1864, 0.4277], ["O", "8b", 0.1369, 0.4862, 0.7195], ["O", "8b", 0.1467, 0.0318, 0.1765], ["O", "8b", 0.1936, 0.3063, 0.4648], ["O", "8b", 0.2501, 0.4895, 0.7676]], "relaxed_in": "r²SCAN", "starting_structure": "a guess, made by putting other elements into another crystal's structure, and relaxing or resizing it with learned potentials"}, "ground_state": {"method": "r²SCAN", "program": "dft", "energy_above_hull_meV_per_atom": 0, "magnetic_order": "none"}, "notes_on_the_results": {"notes": ["Every transition is moved up by 1.11 eV, which makes the least direct gap 4.04 eV, as in HSE06. The band gap in HSE06 is 3.95 eV, and without phonons nothing is absorbed between the two.", "The transition across r²SCAN's least direct gap, at the zone-boundary point k = (1, 0, 0), is forbidden or nearly so: its Kane energy 2|p|²/m is under 0.01 eV. The first transition at that point whose mean Kane energy is 1 eV or more lies 1.16 eV higher.", "Some polarisation reaches 1 per μm at 4.11 eV, and at 4.35 eV all of them do, a spread of 0.23 eV. By axis, it is first reached at 4.35 eV along a, 4.11 eV along b and 4.22 eV along c.", "Up to 11 eV, the mean ε₂, smoothed by 0.1 eV, has peaks of 8.3 at 6.0 eV and 8.4 at 7.7 eV.", "Spin–orbit coupling, which is left out, narrows the least direct gap by 0.38 eV, and may move the onsets by as much.", "The remaining notes are on the crystal's structure and ground state.", "The ground state's band edges weren't searched for again with spin–orbit coupling, so its gap with that may be too wide.", "Without spin–orbit coupling, a wide gap in r²SCAN of an oxide of Bi is typically within about 10% of the measured edge of absorption."]}, "run_times": {"this_property": ["HSE06 single point with band energies (48 atoms, 25 k-points, bands at 7 k-points): 2.5 min on 32 vCPUs (Intel Xeon).", "r²SCAN single point with independent-particle optics (48 atoms, 30 k-points, 392 bands, k·p interpolation between the k-points): 2.3 min on 16 vCPUs (Intel Xeon).", "r²SCAN single point with independent-particle optics (48 atoms, 30 k-points, 1 k-point for the optics, 122 empty bands): 71 s on 16 vCPUs (Intel Xeon).", "Together these used 2.2 vCPU-hours."]}}